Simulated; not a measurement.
{"formula": "Hf2WZn", "space_group": "P4/mmm", "property": "relaxed structure and formation energy", "method": {"name": "r²SCAN", "program": "dft", "known_error": "On alloys and other crystals with few anions or none in our tests, it missed measured formation enthalpies by 0.05 eV per atom and volumes by 1.5% on average. Its competing phases and elements may have used any of our builds. Put on one zero, their energies agreed within 0.13 meV per atom in nine of ten, but about one magnetic run in fifty ended in another state."}, "notes": ["A learned potential took the relaxation's first steps, and DFT finished it. No distortion of lower symmetry was looked for, except any that an order of spins or orbitals brings, so the crystal may be unstable against one.", "The values with spin–orbit coupling rest on a further run, with no atom moved. All the others leave it out.", "The hull is built from a list of measured and predicted phases of these elements, in the same method. Most of those were relaxed by a learned potential and then loosely by DFT, which in a few left the potential's cell as it was.", "In our tests the cohesive energies of 22 transition metals missed by 0.4 eV per atom on average, and a compound carries its elements' errors in proportion.", "The states at the Fermi level are averaged over about 0.1 eV.", "The formation energy is relative to hcp Hf, bcc W and hcp Zn.", "Our list of phases has no other structure of this formula, so none was compared."], "values": {"formation_energy_eV_per_atom": -0.102, "energy_above_hull_meV_per_atom": 98, "cohesive_energy_eV_per_atom": 5.64, "band_gap_eV": 0.0, "states_at_fermi_level_per_eV_per_atom": 0.73, "unenhanced_sommerfeld_coefficient_mJ_per_K2_per_mol_of_atoms": 1.71, "density_g_per_cm3": 13.76, "volume_Å3_per_atom": 18.29, "magnetic_order": "none", "formation_energy_with_spin_orbit_eV_per_atom": -0.094, "band_gap_with_spin_orbit_eV": 0.0, "states_at_fermi_level_with_spin_orbit_per_eV_per_atom": 0.74, "dimensions_of_bonding": 3, "is_polar": false, "nearest_neighbours_Å": {"Hf–W": 2.85, "Hf–Zn": 2.91}, "neighbours": {"Hf": "4 W at 2.85 Å, 4 Zn at 2.91 Å and 6 Hf (1 at 3.13, 1 at 3.34 and 4 at 3.36 Å)", "W": "8 Hf at 2.85 Å, 2 Zn at 3.24 Å and 4 W at 3.36 Å", "Zn": "8 Hf at 2.91 Å and 2 W at 3.24 Å"}, "shortest_distances_of_other_pairs_Å": {"Zn–Zn": 3.36}, "lowest_mixture_of_other_formulas": [{"formula": "Hf2Zn", "space_group": "I4/mmm", "share_of_atoms": 0.422, "formation_energy_eV_per_atom": -0.202, "structure_is_from": "the Materials Project"}, {"formula": "HfW2", "space_group": "Fd-3m", "share_of_atoms": 0.375, "formation_energy_eV_per_atom": -0.166, "structure_is_from": "the Materials Project"}, {"formula": "Hf6Zn7", "space_group": "R-3m", "share_of_atoms": 0.203, "formation_energy_eV_per_atom": -0.256, "structure_is_from": "OQMD"}], "energy_above_that_mixture_meV_per_atom": 98}, "structure": {"cell": {"a": 3.363, "c": 6.471}, "sites": [["Hf", "2g", 0, 0, 0.2416], ["W", "1c", 0.5, 0.5, 0], ["Zn", "1d", 0.5, 0.5, 0.5]], "relaxed_in": "r²SCAN", "before_relaxation": {"source": "a calculated one from the Alexandria database", "space_group": "P4/mmm", "cell": {"a": 3.38, "c": 6.524}, "sites": [["Hf", "2g", 0, 0, 0.2402], ["W", "1c", 0.5, 0.5, 0], ["Zn", "1d", 0.5, 0.5, 0.5]]}}, "notes_on_the_results": {"notes": ["No lower state came from starting with parallel or opposed spins."]}, "run_times": {"relaxation_and_ground_state": ["The learned potential PET-MAD, first guess at the structure, which DFT may not use (4 atoms): 11 s on 4 vCPUs (AMD EPYC).", "r²SCAN single point, 11 runs: from 6 s (4 atoms, 512 k-points, light settings) to 32 s (8 atoms, 256 k-points, spin-polarised, light settings) on 4 vCPUs, summing to 2.4 min.", "r²SCAN relaxation (4 atoms, 512 k-points, 5 steps): 14 s on 4 vCPUs (Intel Xeon).", "r²SCAN relaxation (4 atoms, 2,744 k-points, 4 steps): 11 s on 16 vCPUs (Intel Xeon).", "r²SCAN single point with band energies (4 atoms, 576 k-points, bands at 269 k-points): 27 s on 4 vCPUs (Intel Xeon).", "r²SCAN single point with density of states (4 atoms, 2,000 k-points): 23 s on 4 vCPUs (Intel Xeon).", "r²SCAN+SOC single point with density of states (4 atoms, 2,000 k-points): 27 s on 16 vCPUs (Intel Xeon).", "Together these used 25 vCPU-minutes."]}}